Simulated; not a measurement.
{"what": "Decomposition of Si(CH3)3(N(C(CH3)(NCH3))(CH3)) in the gas", "formula": "SiC7H18N2", "abbreviations": {"HMe-amd": "N,N'-dimethylacetamidine, C4H10N2"}, "about": "The first step by which one uncharged molecule falls into two, in the gas, which competes with atomic layer deposition. Routes of several steps, chains of radicals, reactions between molecules and those on surfaces weren't searched, and any of them can be far faster. The molecule is a precursor, a co-reactant or a possible by-product of a cycle that deposits a conductor, and may never have been made. Formulas show which atoms are joined, and no multiple bonds.", "method": {"program": "The DFT code, in Gaussian basis sets, with all electrons and scalar relativity (X2C), but for the values that are marked as in plane waves.", "search": "The learned potential OrbMol-v2 searched each species' shapes, conformers and spins. It also ranked the breaking of every bond outside a ring, and the usual eliminations, in which an atom or group moves through a ring of up to six to another that then leaves. It sought the saddles of up to six with low products. DFT followed the loss of each ligand from a metal, and what the potential found likeliest of the rest. Retro-ene steps, those that break two bonds of a ring, and most within one alkyl group weren't searched.", "structures": "The lowest few forms of each low spin, and the saddles, were relaxed in PBE0-D3(BJ), which also gave the harmonic vibrations. That used x2c-TZVPPall on C and H, and the energies' basis on other atoms.", "energies": "Single points on those structures, each with a search for lower electronic states, in x2c-TZVPPall (quadruple zeta from K on) with added diffuse functions, and with no counterpoise correction. Open shells are unrestricted, and so is a singlet where that lowers it. Each species has the spin that is lowest in ωB97M-V, which is the main method, and a saddle has the molecule's. ωB97M(2) is a double hybrid, which can fail badly for a partly filled d shell.", "CCSD(T)": "On restricted Hartree–Fock orbitals, in x2c-TZVPPall, plus MP2's change on going to x2c-QZVPPall with added diffuse functions. Hf to Hg instead have cc-pwCVTZ-PP and cc-pwCVQZ-PP, with core potentials. The valence is correlated, with any shells just under it. It isn't extrapolated to a complete basis.", "plane_waves": "Four functionals that are used on metals' surfaces are shown for comparison, and enter no rate. They are PAW single points on the same structures and spins, with 10 Å or more between periodic images, and cutoffs centred on 510 or 570 eV. RPBE has no dispersion, and optB88-vdW is close kin to rev-vdW-DF2, so their agreement shows little.", "thermal_terms": "An ideal gas of rigid rotors with unscaled harmonic vibrations, in one conformer. The entropy of modes under about 100 cm⁻¹ is damped by Grimme's formula. All the methods share these terms, and the spin–orbit shift.", "charges_and_bond_orders": "Intrinsic charges come from the DFT code's own form of intrinsic atomic orbitals, and bond orders are Wiberg–Mayer indices in similar orbitals.", "rates": "A channel with a saddle has transition-state theory's rate, with no tunnelling. One without is a rough ceiling, as no path was calculated: the equilibrium constant, times the rate at which its products would rejoin at every collision of hard spheres 5 Å across. That ceiling and kT/h cap every channel. A barrier to rejoining, a change of spin or the need to line up can make the real rate lower by powers of ten. Each is then slowed to 100 Pa of N2 by Lindemann and Hinshelwood's formula, with strong collisions and harmonic states. They're forward rates alone, and an error of 10 kJ/mol changes one 8-fold at 300 °C. The shared entropies' error can be tenfold too, and isn't in the spread."}, "check_against_measurements": "On 36 measured main-group bond enthalpies (nearly all to H, halogens or alkyls, and none of them to Ga or In), ωB97M-V is off by a mean of 10 kJ/mol (3.1%), and passes the marks that were set beforehand. A check on 9 measured activation energies (of β-hydride elimination from alkyls of B, Al and Ga, and of the decay of SiH4, Si2H6 and GeH4) missed its marks, as only 5 gave a saddle in PBE0. With ωB97M-V added for such saddles, 9 of the same cases give one, and ωB97M-V is off by a mean of 10 kJ/mol (6.3%), and most on Si2H6, whose saddle lies under its products. Its changes between like molecules are 83% off, and too few are clear for a verdict. Against 5 measured rates of silanes' and aluminium alkyls' eliminations at high pressure, the rates were off by a mean factor of 18.1 in ωB97M-V, 19.8 in PBE0-D3(BJ) and 86.0 in r²SCAN-D4. As free-energy barriers, in ωB97M-V, 8 differences between them of over 0.2 eV (0.68 on average) were 29% off, and 100% had the right sign. So ωB97M-V missed our pass mark (tenfold, with differences under 50% off and 85% right in sign). No transition metal's rate was checked, nor the slowing at low pressure.", "searched": {"starts_of_the_molecule": 48, "channels_ranked_by_the_learned_potential": 17, "saddles_sought": 5, "saddles_that_it_found": 4}, "doubts": ["A molecule with a ring or a multiple bond often falls apart fastest by a shift of hydrogen, a retro-ene step or its ring's opening, which the total lacks.", "Some of these results are doubtful; see the notes after them."], "channels": [{"reaction": "Si(CH3)3(N(C(CH3)(NCH3))(CH3)) → Si(CH3)3(N(C(CH3)(N))(CH3)) + CH3", "how": "a covalent bond breaks", "products_less_the_molecule": {"enthalpy_at_298_K_kJ_per_mol": {"ωB97M-V": 322.2, "PBE0-D3(BJ)": 315.4, "r²SCAN-D4": 289.1, "ωB97M(2)": 326.4, "CCSD(T)": 316.5}, "agreement": "They agree on its sign, and span 37 kJ/mol, or 12% of ωB97M-V's.", "the_same_in_plane_waves": {"rev-vdW-DF2": 322.0, "r²SCAN+rVV10": 290.7, "optB88-vdW": 312.1, "RPBE": 279.5}, "PBE0-D3(BJ)_entropy_at_298_K_and_1_bar_J_per_mol_K": 163}, "ceiling_on_the_forward_rate_at_300_°C": {"log10_per_s_in_100_Pa_of_N2": {"ωB97M-V": -10.5, "PBE0-D3(BJ)": -9.9, "r²SCAN-D4": -7.5, "ωB97M(2)": -10.9, "CCSD(T)": -10.0}, "in_ωB97M-V": {"at_high_pressure": {"log10_per_s": -10.5, "Arrhenius_energy_kJ_per_mol": 326, "log10_of_the_prefactor_per_s": 19.2}, "log10_of_the_share_of_10_Pa_of_this_reactant_that_this_step_alone_would_split_at_equilibrium": -8.3}}}, {"reaction": "Si(CH3)3(N(C(CH3)(NCH3))(CH3)) → Si(CH3)3(NC(CH3)(NCH3)) + CH3", "how": "a covalent bond breaks", "products_less_the_molecule": {"enthalpy_at_298_K_kJ_per_mol": {"ωB97M-V": 337.9, "PBE0-D3(BJ)": 326.4, "r²SCAN-D4": 296.7, "ωB97M(2)": 342.6, "CCSD(T)": 334.7}, "agreement": "They agree on its sign, and span 46 kJ/mol, or 14% of ωB97M-V's.", "the_same_in_plane_waves": {"rev-vdW-DF2": 322.2, "r²SCAN+rVV10": 299.2, "optB88-vdW": 314.0, "RPBE": 270.8}, "PBE0-D3(BJ)_entropy_at_298_K_and_1_bar_J_per_mol_K": 182}, "ceiling_on_the_forward_rate_at_300_°C": {"log10_per_s_in_100_Pa_of_N2": {"ωB97M-V": -11.1, "PBE0-D3(BJ)": -10.0, "r²SCAN-D4": -7.3, "ωB97M(2)": -11.5, "CCSD(T)": -10.8}, "in_ωB97M-V": {"at_high_pressure": {"log10_per_s": -11.1, "Arrhenius_energy_kJ_per_mol": 341, "log10_of_the_prefactor_per_s": 20.0}, "log10_of_the_share_of_10_Pa_of_this_reactant_that_this_step_alone_would_split_at_equilibrium": -8.5}}}, {"reaction": "Si(CH3)3(N(C(CH3)(NCH3))(CH3)) → HMe-amd + Si(CH2)(CH3)2", "how": "H moves from C to N through a ring of 4 atoms, and the bond between that N and Si breaks", "products_less_the_molecule": {"enthalpy_at_298_K_kJ_per_mol": {"ωB97M-V": 265.6, "PBE0-D3(BJ)": 264.1, "r²SCAN-D4": 260.4, "ωB97M(2)": 266.0, "CCSD(T)": 264.1}, "agreement": "They agree on its sign, and span 6 kJ/mol, or 2% of ωB97M-V's.", "the_same_in_plane_waves": {"rev-vdW-DF2": 243.6, "r²SCAN+rVV10": 263.4, "optB88-vdW": 249.5, "RPBE": 198.4}, "PBE0-D3(BJ)_entropy_at_298_K_and_1_bar_J_per_mol_K": 180}, "saddle": {"notes": "It's the lowest of 32 tries with the learned potential, refined in PBE0-D3(BJ). Only the potential's own saddle, which lies close by, was followed downhill to both sides.", "over_the_molecule": {"enthalpy_at_298_K_kJ_per_mol": {"ωB97M-V": 267.4, "PBE0-D3(BJ)": 259.9, "r²SCAN-D4": 257.8, "ωB97M(2)": 268.9, "CCSD(T)": 267.4}, "agreement": "They agree on its sign, and span 11 kJ/mol, or 4% of ωB97M-V's.", "the_same_in_plane_waves": {"rev-vdW-DF2": 246.2, "r²SCAN+rVV10": 258.0, "optB88-vdW": 252.5, "RPBE": 250.8}, "PBE0-D3(BJ)_entropy_at_298_K_and_1_bar_J_per_mol_K": -12}, "in_PBE0-D3(BJ)": {"imaginary_wavenumber_cm⁻¹": 1131, "breaking": [{"bond": "C–H", "length_Å": 1.696, "PBE0_order": 0.29}, {"bond": "Si–N", "length_Å": 1.98, "PBE0_order": 0.46}], "forming": [{"bond": "N–H", "length_Å": 1.186, "PBE0_order": 0.52}], "atoms_Å": "C 0.000 0.000 0.000; H 0.784 0.484 0.581; H -0.471 0.761 -0.633; H -0.764 -0.358 0.701; N 0.574 -1.077 -0.769; C -0.179 -1.732 -1.543; C -1.650 -1.512 -1.728; H -1.847 -0.501 -2.090; H -2.149 -1.608 -0.761; H -2.091 -2.233 -2.413; N 0.370 -2.807 -2.281; C 1.651 -3.307 -1.794; H 1.858 -4.254 -2.291; H 1.606 -3.460 -0.716; H 2.455 -2.602 -2.000; Si 0.118 -2.859 -4.244; C -1.048 -4.185 -4.033; H -0.772 -5.168 -4.409; H -2.108 -3.984 -4.179; H -0.404 -3.664 -2.553; C 1.825 -3.223 -4.905; H 2.138 -4.244 -4.687; H 1.794 -3.113 -5.993; H 2.583 -2.535 -4.524; C -0.371 -1.119 -4.726; H 0.266 -0.367 -4.254; H -0.255 -1.022 -5.808; H -1.411 -0.898 -4.488"}}, "forward_rate_at_300_°C": {"log10_per_s_in_100_Pa_of_N2": {"ωB97M-V": -11.7, "PBE0-D3(BJ)": -11.0, "r²SCAN-D4": -10.8, "ωB97M(2)": -11.8, "CCSD(T)": -11.7}, "in_ωB97M-V": {"at_high_pressure": {"log10_per_s": -11.7, "Arrhenius_energy_kJ_per_mol": 276, "log10_of_the_prefactor_per_s": 13.4}, "log10_of_the_share_of_10_Pa_of_this_reactant_that_this_step_alone_would_split_at_equilibrium": -5.2}}}, {"reaction": "Si(CH3)3(N(C(CH3)(NCH3))(CH3)) → CH3NC(CH3)NCH2 + SiH(CH3)3", "how": "H moves from C to Si through a ring of 4 atoms, and the bond between that Si and N breaks", "products_less_the_molecule": {"enthalpy_at_298_K_kJ_per_mol": {"ωB97M-V": 181.0, "PBE0-D3(BJ)": 188.1, "r²SCAN-D4": 180.0, "ωB97M(2)": 178.0, "CCSD(T)": 173.0}, "agreement": "They agree on its sign, and span 15 kJ/mol, or 8% of ωB97M-V's.", "the_same_in_plane_waves": {"rev-vdW-DF2": 164.4, "r²SCAN+rVV10": 182.8, "optB88-vdW": 164.4, "RPBE": 113.2}, "PBE0-D3(BJ)_entropy_at_298_K_and_1_bar_J_per_mol_K": 180}, "saddle": {"notes": "It's the lowest of 32 tries with the learned potential, refined in PBE0-D3(BJ). Only the potential's own saddle, which lies close by, was followed downhill to both sides.", "over_the_molecule": {"enthalpy_at_298_K_kJ_per_mol": {"ωB97M-V": 305.1, "PBE0-D3(BJ)": 297.0, "r²SCAN-D4": 290.6, "ωB97M(2)": 308.4, "CCSD(T)": 310.0}, "agreement": "They agree on its sign, and span 19 kJ/mol, or 6% of ωB97M-V's.", "the_same_in_plane_waves": {"rev-vdW-DF2": 279.9, "r²SCAN+rVV10": 290.0, "optB88-vdW": 284.6, "RPBE": 277.2}, "PBE0-D3(BJ)_entropy_at_298_K_and_1_bar_J_per_mol_K": -11}, "in_PBE0-D3(BJ)": {"imaginary_wavenumber_cm⁻¹": 283, "breaking": [{"bond": "C–H", "length_Å": 1.261, "PBE0_order": 0.55}, {"bond": "Si–N", "length_Å": 2.539, "PBE0_order": 0.09}], "forming": [{"bond": "Si–H", "length_Å": 1.672, "PBE0_order": 0.3}], "atoms_Å": "C 0.000 0.000 0.000; H 0.178 0.594 0.907; H -0.145 0.717 -0.822; H -0.946 -0.526 0.138; N 1.044 -0.954 -0.267; C 2.252 -0.517 -0.409; C 2.629 0.936 -0.347; H 3.694 1.054 -0.533; H 2.392 1.352 0.635; H 2.064 1.519 -1.080; N 3.295 -1.358 -0.659; C 2.922 -2.680 -0.573; H 2.150 -3.087 -1.484; H 2.137 -2.937 0.156; H 3.751 -3.389 -0.568; Si 2.955 -2.581 -2.859; C 2.251 -4.059 -3.777; H 2.599 -5.003 -3.352; H 2.578 -4.026 -4.822; H 1.159 -4.059 -3.766; C 4.805 -2.677 -2.940; H 5.169 -3.670 -2.672; H 5.101 -2.489 -3.976; H 5.257 -1.929 -2.293; C 2.136 -1.025 -3.425; H 2.781 -0.161 -3.281; H 1.899 -1.135 -4.487; H 1.208 -0.868 -2.876"}}, "forward_rate_at_300_°C": {"log10_per_s_in_100_Pa_of_N2": {"ωB97M-V": -15.2, "PBE0-D3(BJ)": -14.4, "r²SCAN-D4": -13.9, "ωB97M(2)": -15.5, "CCSD(T)": -15.6}, "in_ωB97M-V": {"at_high_pressure": {"log10_per_s": -15.2, "Arrhenius_energy_kJ_per_mol": 312, "log10_of_the_prefactor_per_s": 13.2}, "log10_of_the_share_of_10_Pa_of_this_reactant_that_this_step_alone_would_split_at_equilibrium": -1.4}}}, {"reaction": "Si(CH3)3(N(C(CH3)(NCH3))(CH3)) → Si(CH2)(CH3)(N(C(CH3)(NCH3))(CH3)) + CH4", "how": "H moves from C to C through a ring of 4 atoms, and the bond between that C and Si breaks", "products_less_the_molecule": {"enthalpy_at_298_K_kJ_per_mol": {"ωB97M-V": 171.3, "PBE0-D3(BJ)": 169.6, "r²SCAN-D4": 166.0, "ωB97M(2)": 169.9, "CCSD(T)": 170.4}, "agreement": "They agree on its sign, and span 5 kJ/mol, or 3% of ωB97M-V's.", "the_same_in_plane_waves": {"rev-vdW-DF2": 151.7, "r²SCAN+rVV10": 166.0, "optB88-vdW": 156.3, "RPBE": 124.7}, "PBE0-D3(BJ)_entropy_at_298_K_and_1_bar_J_per_mol_K": 159}, "saddle": {"notes": "It's the lowest of 40 tries with the learned potential, refined in PBE0-D3(BJ). Only the potential's own saddle, which lies close by, was followed downhill to both sides.", "over_the_molecule": {"enthalpy_at_298_K_kJ_per_mol": {"ωB97M-V": 325.5, "PBE0-D3(BJ)": 307.9, "r²SCAN-D4": 304.6, "ωB97M(2)": 329.9, "CCSD(T)": 329.6}, "agreement": "They agree on its sign, and span 25 kJ/mol, or 8% of ωB97M-V's.", "the_same_in_plane_waves": {"rev-vdW-DF2": 289.4, "r²SCAN+rVV10": 303.3, "optB88-vdW": 299.2, "RPBE": 292.0}, "PBE0-D3(BJ)_entropy_at_298_K_and_1_bar_J_per_mol_K": 2}, "in_PBE0-D3(BJ)": {"imaginary_wavenumber_cm⁻¹": 1374, "breaking": [{"bond": "C–H", "length_Å": 1.526, "PBE0_order": 0.35}, {"bond": "Si–C", "length_Å": 2.385, "PBE0_order": 0.23}], "forming": [{"bond": "C–H", "length_Å": 1.356, "PBE0_order": 0.44}], "atoms_Å": "C 0.000 0.000 0.000; H 1.050 0.247 -0.177; H -0.609 0.693 -0.586; H -0.215 0.173 1.057; N -0.260 -1.348 -0.393; C -0.613 -2.362 0.351; C -0.890 -2.387 1.809; H -0.065 -2.880 2.330; H -1.795 -2.961 2.012; H -1.006 -1.385 2.214; N -0.622 -3.445 -0.436; C -0.878 -4.783 0.016; H -0.610 -5.479 -0.774; H -1.935 -4.939 0.256; H -0.284 -5.038 0.899; Si 0.076 -2.540 -1.875; C 0.076 -4.564 -3.137; H 0.627 -5.417 -2.737; H 0.076 -4.625 -4.228; H -0.972 -4.646 -2.831; C 1.788 -2.487 -2.357; H 0.971 -3.546 -3.093; H 2.274 -1.519 -2.490; H 2.446 -3.220 -1.890; C -1.196 -1.866 -3.061; H -1.141 -0.775 -3.076; H -1.033 -2.233 -4.074; H -2.206 -2.143 -2.749"}}, "forward_rate_at_300_°C": {"log10_per_s_in_100_Pa_of_N2": {"ωB97M-V": -16.5, "PBE0-D3(BJ)": -14.8, "r²SCAN-D4": -14.5, "ωB97M(2)": -16.8, "CCSD(T)": -16.8}, "in_ωB97M-V": {"at_high_pressure": {"log10_per_s": -16.5, "Arrhenius_energy_kJ_per_mol": 331, "log10_of_the_prefactor_per_s": 13.7}, "log10_of_the_share_of_10_Pa_of_this_reactant_that_this_step_alone_would_split_at_equilibrium": -1.7}}}, {"reaction": "Si(CH3)3(N(C(CH3)(NCH3))(CH3)) → Si(CH3)(N(C(CH3)(NCH3))(CH3)) + C2H6", "how": "an elimination", "products_less_the_molecule": {"enthalpy_at_298_K_kJ_per_mol": {"ωB97M-V": 164.1, "PBE0-D3(BJ)": 159.9, "r²SCAN-D4": 166.2, "ωB97M(2)": 161.3, "CCSD(T)": 162.3}, "agreement": "They agree on its sign, and span 6 kJ/mol, or 4% of ωB97M-V's.", "the_same_in_plane_waves": {"rev-vdW-DF2": 136.2, "r²SCAN+rVV10": 167.0, "optB88-vdW": 142.1, "RPBE": 106.8}, "PBE0-D3(BJ)_entropy_at_298_K_and_1_bar_J_per_mol_K": 160}, "saddle": "In 24 tries the learned potential found no saddle that joins these, which doesn't show that there is none. It has no rate."}], "these_channels_together": {"conditions": "10 Pa of the vapour in 100 Pa of N2. In ωB97M-V at 300 °C the fastest is Si(CH3)3(N(C(CH3)(NCH3))(CH3)) → Si(CH3)3(N(C(CH3)(N))(CH3)) + CH3, which has only a ceiling. It's for single molecules, with no oligomer counted.", "fastest_of_them_at_300_°C": {"ωB97M-V": "Si(CH3)3(N(C(CH3)(NCH3))(CH3)) → Si(CH3)3(N(C(CH3)(N))(CH3)) + CH3", "PBE0-D3(BJ)": "Si(CH3)3(N(C(CH3)(NCH3))(CH3)) → Si(CH3)3(N(C(CH3)(N))(CH3)) + CH3", "r²SCAN-D4": "Si(CH3)3(N(C(CH3)(NCH3))(CH3)) → Si(CH3)3(NC(CH3)(NCH3)) + CH3", "ωB97M(2)": "Si(CH3)3(N(C(CH3)(NCH3))(CH3)) → Si(CH3)3(N(C(CH3)(N))(CH3)) + CH3", "CCSD(T)": "Si(CH3)3(N(C(CH3)(NCH3))(CH3)) → Si(CH3)3(N(C(CH3)(N))(CH3)) + CH3"}, "log10_of_the_ceiling_on_the_forward_rate_per_s": {"100 °C": {"ωB97M-V": -25.1, "PBE0-D3(BJ)": -24.0, "r²SCAN-D4": -21.5, "ωB97M(2)": -25.3, "CCSD(T)": -25.0}, "200 °C": {"ωB97M-V": -16.6, "PBE0-D3(BJ)": -15.7, "r²SCAN-D4": -12.8, "ωB97M(2)": -16.9, "CCSD(T)": -16.1}, "300 °C": {"ωB97M-V": -10.4, "PBE0-D3(BJ)": -9.6, "r²SCAN-D4": -7.1, "ωB97M(2)": -10.8, "CCSD(T)": -9.9}, "400 °C": {"ωB97M-V": -5.9, "PBE0-D3(BJ)": -5.3, "r²SCAN-D4": -3.1, "ωB97M(2)": -6.3, "CCSD(T)": -5.6}}, "spread_across_methods_in_powers_of_ten": {"100 °C": 3.8, "200 °C": 4.1, "300 °C": 3.7, "400 °C": 3.2}, "°C_at_which_the_ceiling_on_the_forward_rate_reaches_0.01_per_s": {"ωB97M-V": 520, "PBE0-D3(BJ)": 500, "r²SCAN-D4": 435, "ωB97M(2)": 530, "CCSD(T)": 510}, "°C_at_which_Si(CH3)3(N(C(CH3)(NCH3))(CH3)) → Si(CH3)3(N(C(CH3)(N))(CH3)) + CH3_alone_would_split_1%_of_10_Pa_of_its_reactant_at_equilibrium": {"ωB97M-V": 710, "PBE0-D3(BJ)": 690, "r²SCAN-D4": 610, "ωB97M(2)": 725, "CCSD(T)": 695}}, "species": [{"species": "Si(CH3)3(N(C(CH3)(NCH3))(CH3))", "spin_in_ωB97M-V": "singlet", "in_PBE0-D3(BJ)": {"bond_lengths_Å": {"C–H": [1.09, 1.1], "C–N": [1.28, 1.38, 1.44, 1.45], "C–C": [1.5], "Si–N": [1.78], "Si–C": [1.87, 1.88]}, "dipole_moment_D": 2.16, "highest_filled_level_eV": -6.0, "orbital_gap_eV": 5.69, "zero_point_energy_kJ_per_mol": 638.0, "entropy_at_298_K_J_per_mol_K": 505, "atoms_Å": "C 0.000 0.000 0.000; H 0.355 0.795 -0.657; H -0.955 0.337 0.424; H 0.719 -0.079 0.826; N -0.120 -1.214 -0.761; C -0.511 -2.299 -0.213; C -0.898 -2.463 1.228; H -0.219 -3.153 1.733; H -1.903 -2.879 1.319; H -0.869 -1.511 1.750; N -0.573 -3.411 -1.021; C -1.046 -4.666 -0.483; H -0.966 -5.439 -1.242; H -2.095 -4.622 -0.172; H -0.455 -4.996 0.377; Si -0.101 -3.170 -2.720; C -0.285 -4.853 -3.536; H 0.370 -5.611 -3.099; H -0.002 -4.750 -4.587; H -1.310 -5.229 -3.514; C 1.693 -2.678 -2.895; H 2.332 -3.338 -2.304; H 2.001 -2.765 -3.940; H 1.855 -1.654 -2.563; C -1.251 -2.004 -3.620; H -1.134 -0.983 -3.262; H -1.041 -2.030 -4.693; H -2.292 -2.304 -3.479"}}, {"species": "CH3", "spin_in_ωB97M-V": "doublet", "in_PBE0-D3(BJ)": {"bond_lengths_Å": {"C–H": [1.08]}, "atoms_Å": "C 0.000 0.000 0.000; H 0.208 0.568 0.894; H -0.318 -1.029 0.076; H 0.110 0.460 -0.970"}}, {"species": "Si(CH3)3(N(C(CH3)(N))(CH3))", "spin_in_ωB97M-V": "doublet", "in_PBE0-D3(BJ)": {"bond_lengths_Å": {"C–H": [1.09], "C–C": [1.5], "C–N": [1.27, 1.38, 1.45], "Si–N": [1.77], "Si–C": [1.86, 1.87]}, "atoms_Å": "C 0.000 0.000 0.000; H -0.472 0.351 0.919; H 0.498 0.836 -0.484; H 0.744 -0.753 0.265; C -1.029 -0.573 -0.938; N -1.159 -0.018 -2.071; N -1.784 -1.656 -0.535; C -1.495 -2.265 0.747; H -2.204 -3.068 0.931; H -1.590 -1.554 1.572; H -0.491 -2.701 0.786; Si -3.003 -2.281 -1.664; C -2.170 -2.877 -3.222; H -1.476 -3.693 -3.008; H -1.612 -2.068 -3.694; H -2.912 -3.243 -3.936; C -4.247 -0.943 -2.036; H -3.759 -0.070 -2.471; H -4.767 -0.630 -1.128; H -4.994 -1.307 -2.746; C -3.862 -3.716 -0.826; H -4.627 -4.098 -1.507; H -4.367 -3.422 0.097; H -3.184 -4.542 -0.603"}}, {"species": "Si(CH3)3(NC(CH3)(NCH3))", "spin_in_ωB97M-V": "doublet", "in_PBE0-D3(BJ)": {"bond_lengths_Å": {"C–H": [1.09, 1.1], "C–N": [1.29, 1.36, 1.43], "C–C": [1.51], "Si–N": [1.74], "Si–C": [1.86, 1.87, 1.88]}, "atoms_Å": "C 0.000 0.000 0.000; H 0.360 -0.872 -0.553; H -0.932 -0.218 0.525; H -0.194 0.770 -0.757; N 1.055 0.454 0.846; C 0.733 0.850 2.102; C 1.926 1.148 2.971; H 1.748 0.828 3.998; H 2.121 2.222 2.984; H 2.812 0.648 2.582; N -0.499 1.005 2.464; Si -1.206 1.670 3.912; C -1.201 0.311 5.201; H -0.185 0.029 5.486; H -1.707 -0.579 4.826; H -1.723 0.644 6.102; C -2.958 2.133 3.469; H -2.971 2.903 2.694; H -3.499 1.266 3.086; H -3.498 2.519 4.337; C -0.321 3.193 4.556; H -0.190 3.934 3.764; H 0.662 2.961 4.969; H -0.915 3.658 5.347"}}, {"species": "Si(CH2)(CH3)2", "spin_in_ωB97M-V": "singlet", "in_PBE0-D3(BJ)": {"bond_lengths_Å": {"C–H": [1.08, 1.09], "Si–C": [1.7, 1.86]}, "atoms_Å": "C 0.000 0.000 0.000; H 0.806 0.172 -0.703; H -0.935 -0.333 -0.435; Si 0.188 0.237 1.671; C -1.183 -0.053 2.896; H -0.898 -0.814 3.627; H -1.413 0.861 3.448; H -2.087 -0.386 2.385; C 1.784 0.809 2.439; H 2.545 0.961 1.673; H 1.643 1.749 2.978; H 2.157 0.075 3.157"}}, {"species": "HMe-amd", "spin_in_ωB97M-V": "singlet", "in_PBE0-D3(BJ)": {"bond_lengths_Å": {"C–H": [1.09, 1.1], "C–N": [1.27, 1.37, 1.44], "C–C": [1.5], "N–H": [1.0]}, "atoms_Å": "C 0.000 0.000 0.000; H 0.200 0.490 -0.953; H -0.749 0.607 0.527; H -0.468 -0.968 -0.223; N 1.232 -0.131 0.734; C 1.192 -0.668 1.888; C -0.049 -1.161 2.576; H 0.160 -1.574 3.563; H -0.527 -1.937 1.976; H -0.771 -0.349 2.683; N 2.356 -0.861 2.578; H 2.276 -1.028 3.563; C 3.595 -0.322 2.087; H 3.803 -0.719 1.093; H 3.566 0.769 2.000; H 4.399 -0.611 2.762"}}, {"species": "CH3NC(CH3)NCH2", "spin_in_ωB97M-V": "singlet", "in_PBE0-D3(BJ)": {"bond_lengths_Å": {"C–H": [1.09, 1.1], "C–N": [1.26, 1.41, 1.45], "C–C": [1.49]}, "atoms_Å": "C 0.000 0.000 0.000; H 0.338 0.836 0.622; H -0.428 0.242 -0.972; N 0.085 -1.205 0.350; C 0.632 -1.557 1.596; C -0.352 -1.574 2.720; H 0.131 -1.961 3.614; H -0.730 -0.567 2.913; H -1.211 -2.197 2.462; N 1.830 -1.924 1.765; C 2.731 -1.918 0.635; H 2.240 -2.145 -0.317; H 3.212 -0.939 0.535; H 3.522 -2.647 0.812"}}, {"species": "SiH(CH3)3", "spin_in_ωB97M-V": "singlet", "in_PBE0-D3(BJ)": {"bond_lengths_Å": {"C–H": [1.09], "Si–C": [1.87], "Si–H": [1.49]}, "atoms_Å": "C 0.000 0.000 0.000; H -1.045 -0.303 -0.106; H 0.044 0.793 0.749; H 0.559 -0.855 0.384; Si 0.692 0.579 -1.642; H 2.116 0.980 -1.445; C 0.628 -0.808 -2.899; H 1.195 -1.676 -2.559; H -0.403 -1.127 -3.070; H 1.043 -0.491 -3.858; C -0.267 2.064 -2.263; H -1.318 1.808 -2.418; H 0.134 2.424 -3.213; H -0.226 2.889 -1.548"}}, {"species": "Si(CH2)(CH3)(N(C(CH3)(NCH3))(CH3))", "spin_in_ωB97M-V": "singlet", "in_PBE0-D3(BJ)": {"bond_lengths_Å": {"C–H": [1.08, 1.09], "Si–C": [1.71, 1.87], "Si–N": [1.85], "C–N": [1.32, 1.33, 1.43], "C–C": [1.48]}, "further_contact_that_closes_a_ring_Å": {"Si–N": 1.91}, "atoms_Å": "C 0.000 0.000 0.000; H 0.639 -0.073 0.872; H 0.380 -0.465 -0.902; Si -1.584 0.613 0.170; C -2.112 1.453 1.754; H -2.302 0.714 2.535; H -3.028 2.028 1.606; H -1.333 2.127 2.111; N -3.193 -0.264 -0.361; C -4.057 -1.320 0.064; H -3.448 -2.159 0.404; H -4.695 -1.679 -0.748; H -4.701 -1.013 0.894; C -3.387 0.625 -1.312; C -4.529 0.711 -2.254; H -4.172 0.925 -3.262; H -5.187 1.531 -1.957; H -5.109 -0.209 -2.268; N -2.358 1.464 -1.274; C -2.056 2.531 -2.179; H -2.638 3.434 -1.969; H -0.999 2.775 -2.073; H -2.230 2.245 -3.220"}}, {"species": "CH4", "spin_in_ωB97M-V": "singlet", "in_PBE0-D3(BJ)": {"bond_lengths_Å": {"C–H": [1.09]}, "atoms_Å": "C 0.000 0.000 0.000; H 0.445 -0.873 -0.475; H -1.022 0.125 -0.354; H -0.004 -0.137 1.080; H 0.582 0.885 -0.251"}}, {"species": "C2H6", "spin_in_ωB97M-V": "singlet", "in_PBE0-D3(BJ)": {"bond_lengths_Å": {"C–H": [1.09], "C–C": [1.52]}, "atoms_Å": "C 0.000 0.000 0.000; H -0.835 0.075 -0.699; H 0.750 -0.650 -0.455; H 0.440 0.995 0.092; C -0.451 -0.534 1.348; H -0.893 -1.528 1.256; H -1.201 0.117 1.803; H 0.384 -0.609 2.047"}}, {"species": "Si(CH3)(N(C(CH3)(NCH3))(CH3))", "spin_in_ωB97M-V": "singlet", "in_PBE0-D3(BJ)": {"bond_lengths_Å": {"C–H": [1.09, 1.1], "C–N": [1.32, 1.33, 1.43], "C–C": [1.49], "Si–N": [1.89], "Si–C": [1.91]}, "further_contact_that_closes_a_ring_Å": {"Si–N": 1.89}, "atoms_Å": "C 0.000 0.000 0.000; H -1.009 0.411 -0.112; H 0.514 0.589 0.759; H 0.532 0.142 -0.945; N -0.002 -1.376 0.398; C -0.366 -2.400 -0.363; C -0.742 -2.335 -1.799; H -0.060 -1.686 -2.348; H -0.729 -3.325 -2.252; H -1.750 -1.922 -1.905; N -0.437 -3.457 0.430; C -0.834 -4.782 0.061; H -1.026 -5.354 0.968; H -0.049 -5.302 -0.499; H -1.751 -4.798 -0.537; Si -0.241 -2.391 1.978; C 1.589 -2.762 2.383; H 1.654 -3.664 2.999; H 2.007 -1.948 2.982; H 2.210 -2.898 1.493"}}], "relaxed_again_in_plane_waves": {"method": "From the same search, relaxed in rev-vdW-DF2 with the spin held, and with vibrations by finite differences. Its entropy is harmonic, at 1 bar, with softer modes raised to 50 cm⁻¹.", "species": [{"species": "Si(CH3)3(N(C(CH3)(NCH3))(CH3))", "in_rev-vdW-DF2": {"spin": "singlet", "entropy_at_298_K_J_per_mol_K": 531, "wavenumbers_cm⁻¹_(imaginary_as_negative)": "28 53 62 82 86 90 119 128 172 186 210 224 229 240 244 294 312 361 397 540 543 593 657 664 665 678 744 755 810 832 839 850 961 1004 1036 1068 1100 1116 1127 1206 1230 1233 1245 1326 1357 1391 1396 1406 1410 1411 1418 1419 1422 1429 1432 1447 1454 1462 1466 1632 2872 2903 2915 2935 2939 2940 2944 2953 2989 3002 3003 3004 3006 3011 3049 3049 3061 3063"}}]}, "notes_on_the_results": {"doubts": ["The total lacks Si(CH3)3(N(C(CH3)(NCH3))(CH3)) → Si(CH3)(N(C(CH3)(NCH3))(CH3)) + C2H6, which has no rate but may be faster.", "In PBE0-D3(BJ), Si(CH3)3(NC(CH3)(NCH3)) has a rearranged form, with 1 Si–N bond broken, that is about 15 kJ/mol lower. The values are for the intact form."]}, "run_times": ["search over shapes, conformers and spins, with the learned potential OrbMol-v2 (28 atoms): 142 s on 16 vCPUs (AMD EPYC).", "rev-vdW-DF2 relaxations and vibrations in plane waves, in the DFT code (28 atoms): 1,210 s on 16 vCPUs (AMD EPYC).", "single points in four functionals in plane waves, in the DFT code, 5 runs (28 atoms): 73 to 135 s each on 16 vCPUs (AMD EPYC).", "PBE0-D3(BJ) relaxations and vibrations, in the DFT code (28 atoms): 73 s on 16 vCPUs (AMD EPYC).", "single points in four functionals, with PBE0's charges and bond orders, in the DFT code, 4 runs (28 atoms): 85 to 132 s each on 16 vCPUs (AMD EPYC).", "survey of the ways to fall apart, with the learned potential OrbMol-v2 (28 atoms): 85 s on 16 vCPUs (AMD EPYC).", "CCSD(T) in a triple-zeta basis, and MP2 in a quadruple-zeta one, in the DFT code, 6 runs (24 to 28 atoms): 28 to 59 s each on one H200.", "search over shapes, conformers and spins, with the learned potential OrbMol-v2, 11 runs (4 to 24 atoms): 13 to 130 s each on 4 vCPUs (AMD EPYC, Intel Xeon).", "PBE0-D3(BJ) relaxations and vibrations, in the DFT code, 7 runs (4 to 16 atoms): 8 to 83 s each on 4 vCPUs (AMD EPYC).", "single points in four functionals, with PBE0's charges and bond orders, in the DFT code, 7 runs (4 to 16 atoms): 8 to 64 s each on 4 vCPUs (AMD EPYC).", "CCSD(T) in a triple-zeta basis, and MP2 in a quadruple-zeta one, in the DFT code, 3 runs (4 to 8 atoms): 4 to 8 s each on 4 vCPUs (AMD EPYC).", "single points in four functionals in plane waves, in the DFT code, 11 runs (4 to 24 atoms): 52 to 289 s each on 8 vCPUs (AMD EPYC).", "PBE0-D3(BJ) relaxations and vibrations, in the DFT code, 4 runs (20 to 24 atoms): 125 to 439 s each on 8 vCPUs (AMD EPYC).", "single points in four functionals, with PBE0's charges and bond orders, in the DFT code, 4 runs (20 to 24 atoms): 105 to 213 s each on 8 vCPUs (AMD EPYC).", "search for a saddle point, with the learned potential OrbMol-v2, 5 runs (28 atoms): 513 to 771 s each on 16 vCPUs (AMD EPYC).", "CCSD(T) in a triple-zeta basis, and MP2 in a quadruple-zeta one, in the DFT code (12 atoms): 29 s on 8 vCPUs (AMD EPYC).", "CCSD(T) in a triple-zeta basis, and MP2 in a quadruple-zeta one, in the DFT code, 4 runs (14 to 20 atoms): 20 to 303 s each on 16 vCPUs (AMD EPYC).", "PBE0-D3(BJ) saddle search and vibrations, in the DFT code, 3 runs (28 atoms): 68 to 113 s each on 16 vCPUs (AMD EPYC).", "CCSD(T) in a triple-zeta basis, and MP2 in a quadruple-zeta one, in the DFT code (23 atoms): 374 s on 32 vCPUs (AMD EPYC)."]}